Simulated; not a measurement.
{"formula": "PrWN3", "space_group": "R3c", "property": "relaxed structure and formation energy", "method": {"name": "r²SCAN", "program": "our DFT code", "known_error": "On compounds of trivalent lanthanides with 4f in the core in our tests, it missed measured volumes by 1.5% and five formation enthalpies by 0.1 eV per atom on average. Its competing phases and elements may have used any of our builds. Put on one zero, their energies agreed within 0.13 meV per atom in nine of ten, but about one magnetic run in fifty ended in another state."}, "notes": ["A learned potential took the relaxation's first steps, and DFT finished it. No distortion of lower symmetry was looked for, except any that an order of spins or orbitals brings, so the crystal may be unstable against one.", "The values with spin–orbit coupling rest on a further run, with no atom moved. All the others leave it out. In our tests on six compounds, our DFT code and VASP differed by 0.01 eV per atom on average in the coupling's effect on the formation energy.", "The hull is built from a list of measured and predicted phases of these elements, in the same method. Most of those were relaxed by a learned potential and then loosely by DFT, which in a few left the potential's cell as it was.", "The formation energy is relative to double hcp Pr, bcc W and N₂ molecules.", "Pr is calculated as trivalent, with its 4f electrons held in the core, so their moment and levels are left out. Its PAW file is pslibrary's, regenerated with an added f projector that was set by agreement with VASP.", "Holding 4f in the core leaves false steps in formation energy from one lanthanide to the next. The energy above the hull mostly cancels these steps. A frozen 4f shell overstates the lanthanides' contraction. In our r²SCAN tests against measured cells, insulators' volumes were typically 2% too large with Pr or Nd and 1 to 2% too small with Dy to Tm, against 0.5% too large with Y, La or Lu.", "The gap in r²SCAN is typically 20 to 30% too narrow, by our tests.", "With spin–orbit coupling a gap in r²SCAN is usually too narrow, so it needn't be nearer the real one than the gap without.", "Its values with spin–orbit coupling are our DFT code's without it, plus the changes that VASP finds in r²SCAN, since our DFT code can't add it with our PAW files that hold 4f electrons in the core."], "caution": "Some of these results are doubtful; see the notes after them.", "values": {"formation_energy_eV_per_atom": -1.138, "energy_above_hull_meV_per_atom": 0, "band_gap_eV": 1.61, "gap_is_direct": false, "least_direct_gap_eV": 1.81, "density_g_per_cm3": 9.5, "volume_Å3_per_atom": 12.82, "magnetic_order_without_4f_moments": "none", "formation_energy_with_spin_orbit_eV_per_atom": -1.115, "band_gap_with_spin_orbit_eV": 1.42, "least_direct_gap_with_spin_orbit_eV": 1.66, "dimensions_of_bonding": 3, "is_polar": true, "nearest_neighbours_Å": {"W–N": 1.88, "Pr–N": 2.53}, "neighbours": {"Pr": "12 N (6 at 2.53 to 2.64 and 6 at 3.06 to 3.16 Å) and 8 W at 3.43 to 3.49 Å [distorted PrN₁₂ cuboctahedron]", "W": "6 N (3 at 1.88 and 3 at 2.20 Å) and 8 Pr at 3.43 to 3.49 Å [WN₆ octahedron, uneven bonds, angles 82 to 100°]", "N": "2 W at 1.88 and 2.20 Å (157° apart) and 4 Pr (2 at 2.53 to 2.64 and 2 at 3.06 to 3.16 Å)"}, "lowest_mixture_of_other_formulas": [{"formula": "Pr2WN4", "space_group": "P2_1/c", "share_of_atoms": 0.7, "formation_energy_eV_per_atom": -1.342, "structure_is_by_analogy": true}, {"formula": "W2N3", "space_group": "Cm", "share_of_atoms": 0.25, "formation_energy_eV_per_atom": -0.562, "structure_is_from": "the Materials Project"}, {"formula": "N2", "space_group": "Pa-3", "share_of_atoms": 0.05, "formation_energy_eV_per_atom": -0.016, "structure_is_from": "the Materials Project"}], "energy_above_that_mixture_meV_per_atom": -58}, "structure": {"cell": {"a": 5.666, "c": 13.835}, "sites": [["Pr", "6a", 0, 0, 0], ["W", "6a", 0, 0, 0.2477], ["N", "18b", 0.0004, 0.4436, 0.0184]], "relaxed_in": "r²SCAN", "before_relaxation": {"source": "a calculated one, made by putting other elements into a structure from the Materials Project or the Crystallography Open Database and relaxing it with the learned potential PET-OMat", "space_group": "R3c", "cell": {"a": 5.675, "c": 14.005}, "sites": [["Pr", "6a", 0, 0, 0], ["W", "6a", 0, 0, 0.2504], ["N", "18b", 0.0021, 0.4415, 0.0213]]}}, "notes_on_the_results": {"notes": ["Through its 12 N, Pr shares faces with 6 Pr and 8 W, and corners with 12 Pr. Through its 6 N, W shares faces with 8 Pr, and corners with 6 W (W–N–W 157°).", "Learned potentials relaxed some other structures of this formula and put them higher, and DFT didn't calculate them, so one may still be lower. The nearest is in space group C2/c, and is estimated to lie about 20 meV per atom higher.", "The relaxed crystal is itself among the listed phases, one built by analogy with a form of LaWN₃.", "No moments survive from a start with parallel spins.", "The band gap is indirect, from the zone-boundary point k = (0, 0.5, 1) to a point near k = (0.29, 0, 0.29). The least direct gap lies at a point near k = (0.1, 0.1, 0.01). Here k is in the reciprocal axes of the conventional cell.", "In VASP's r²SCAN, the gap with spin–orbit coupling is 1.42 eV, against 1.60 eV without it. Its band edges weren't searched for again with spin–orbit coupling, so its gap with that may be too wide."]}, "run_times": {"relaxation_and_ground_state": ["Our DFT code, r²SCAN single point, 2 runs (10 atoms): 11 s (7×7×7 k-mesh) and 13 s (4×4×4 k-mesh, spin-polarised) on 4 vCPUs (Intel Xeon).", "Our DFT code, r²SCAN relaxation (10 atoms, 4×4×4 k-mesh, 7 steps): 8 s on 4 vCPUs (AMD EPYC).", "Our DFT code, r²SCAN single point with band energies, 5 runs (10 atoms, 4×4×4 k-mesh): from 7 s (bands at 6 k-points) to 18 s (bands at 62 k-points) on 4 vCPUs (Intel Xeon), summing to 61 s."]}}